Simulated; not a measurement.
{"formula": "Be3Al2Si6O18", "space_group": "P6/mcc", "property": "the elastic constants, and the bulk, shear and Young's moduli, in a hybrid", "method": {"name": "small strains in a hybrid, starting from the crystal as relaxed in B3LYP", "program": "dft", "run_in": "B3LYP", "as_run": ["The DFT code strained the relaxed crystal in B3LYP. Its stresses are corrected for a coarse k-mesh by runs of r²SCAN."], "in_general": "The crystal is strained slightly along each independent direction, in the hybrid that relaxed it and its own magnetic order. Each cell's atoms are relaxed on a coarse k-mesh, and r²SCAN's change of stress on a fine one corrects for that, except in a magnetic or correlated insulator, or where a strain nearly closes r²SCAN's gap. The moduli are Hill's means at 0 K. The DFT code relaxes the crystal and each strained cell's atoms, and gives the stresses. Our own scripts combine them and fit the constants."}, "notes": ["The DFT code strained the relaxed crystal in B3LYP. Its stresses are corrected for a coarse k-mesh by runs of r²SCAN."], "structure": {"cell": {"a": 9.256, "c": 9.221}, "sites": [["Be", "6f", 0.5, 0, 0.25], ["Al", "4c", "1/3", "2/3", 0.25], ["Si", "12l", 0.115, 0.3869, 0], ["O", "12l", 0.0739, 0.7641, 0], ["O", "24m", 0.1447, 0.4981, 0.1454]], "relaxed_in": "B3LYP", "starting_structure": "a measured one from the Crystallography Open Database"}, "values": {"bulk_modulus_in_GPa": 180, "shear_modulus_in_GPa": 79, "Young's_modulus_in_GPa": 207}, "notes_on_the_results": {"notes": ["Elastic constants in GPa (atoms relaxed under strains of about 1%, x along a and y in the plane of a and b): C₁₁ = 308, C₁₂ = 128, C₁₃ = 118, C₃₃ = 284, C₄₄ = 65.6.", "A polycrystal, by Hill's mean: bulk modulus 180 GPa, shear modulus 79.0 GPa, Young's modulus 207 GPa, Poisson's ratio 0.31.", "Held at the hybrid's lattice and not its own, and with its atoms relaxed, r²SCAN gives a bulk modulus of 179 GPa and a shear modulus of 78.8 GPa."]}, "run_times": {"this_calculation": ["r²SCAN relaxation in a fixed cell for the elastic constants, 5 runs (58 atoms, 4×4×4 k-mesh): from 50 s (5 steps) to 4.7 min (7 steps) on 16 vCPUs, summing to 11 min.", "B3LYP relaxation in a fixed cell for the elastic constants, 2 runs (58 atoms, 2×2×2 k-mesh): 4.4 min (3 steps) and 6.3 min (5 steps) on 16 vCPUs.", "B3LYP relaxation in a fixed cell for the elastic constants, 2 runs (58 atoms, 2×2×2 k-mesh): 3.9 min (4 steps) and 5.3 min (5 steps) on 32 vCPUs.", "r²SCAN single point for the elastic constants, 4 runs (58 atoms, 2×2×2 k-mesh): 12 to 17 s each on 4 vCPUs (AMD EPYC), summing to 59 s.", "r²SCAN single point for the elastic constants, 4 runs (58 atoms, 4×4×4 k-mesh): 15 to 23 s each on 16 vCPUs, summing to 76 s.", "Together these used 11 vCPU-hours."]}}